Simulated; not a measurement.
{"formula": "Sc5TiAs6", "space_group": "C2/m", "property": "relaxed structure and formation energy", "method": {"name": "r²SCAN", "program": "dft", "known_error": "On compounds other than oxides and halides in our tests, it missed measured formation enthalpies by 0.06 eV per atom and volumes by 1.6% on average. Its competing phases and elements may have used any of our builds. Put on one zero, their energies agreed within 0.13 meV per atom in nine of ten, but about one magnetic run in fifty ended in another state."}, "notes": ["A learned potential took the relaxation's first steps, and DFT finished it. No distortion of lower symmetry was looked for, except any that an order of spins or orbitals brings, so the crystal may be unstable against one.", "The hull is built from a list of measured and predicted phases of these elements, in the same method. Most of those were relaxed by a learned potential and then loosely by DFT, which in a few left the potential's cell as it was.", "In our tests the cohesive energies of 22 transition metals missed by 0.4 eV per atom on average, and a compound carries its elements' errors in proportion.", "The states at the Fermi level are averaged over about 0.1 eV.", "A label such as Sc1 counts that element's sites, in the structure's order.", "The formation energy is relative to hcp Sc (ferromagnetic in r²SCAN, unlike the real metal; the moments lower that metal by about 40 meV per Sc atom), ω-Ti (lower in r²SCAN than its usual form) and black As (not its usual form).", "Our list of phases has no other structure of this formula, so none was compared."], "values": {"formation_energy_eV_per_atom": -1.484, "energy_above_hull_meV_per_atom": 20, "cohesive_energy_eV_per_atom": 4.99, "band_gap_eV": 0.0, "states_at_fermi_level_per_eV_per_atom": 0.24, "unenhanced_sommerfeld_coefficient_mJ_per_K2_per_mol_of_atoms": 0.57, "density_g_per_cm3": 5.03, "volume_Å3_per_atom": 19.86, "magnetic_order": "none", "dimensions_of_bonding": 3, "is_polar": false, "nearest_neighbours_Å": {"Ti–As": 2.65, "Sc–As": 2.71}, "neighbours": {"Sc1": "6 As (4 at 2.71 and 2 at 2.77 Å) [ScAs₆ octahedron]", "Sc2": "6 As (2 at 2.71, 2 at 2.72 and 2 at 2.75 Å) [ScAs₆ octahedron]", "Sc3": "6 As at 2.71 Å [ScAs₆ octahedron]", "Ti": "6 As at 2.65 Å [TiAs₆ octahedron]", "As1": "1 Ti at 2.65 Å and 5 Sc (2 at 2.71, 2 at 2.72 and 1 at 2.77 Å)", "As2": "1 Ti at 2.65 Å and 5 Sc (4 at 2.71 and 1 at 2.75 Å)"}, "shortest_distances_of_other_pairs_Å": {"Sc–Sc": 3.8, "Sc–Ti": 3.83}, "lowest_mixture_of_other_formulas": [{"formula": "ScAs", "space_group": "Fm-3m", "share_of_atoms": 0.833, "formation_energy_eV_per_atom": -1.593, "structure_is_from": "the Materials Project"}, {"formula": "TiAs", "space_group": "P6_3/mmc", "share_of_atoms": 0.167, "formation_energy_eV_per_atom": -1.06, "structure_is_from": "the Materials Project"}], "energy_above_that_mixture_meV_per_atom": 20}, "structure": {"cell": {"a": 6.633, "b": 11.486, "c": 6.636, "beta": 109.5}, "sites": [["Sc", "2a", 0, 0, 0], ["Sc", "4g", 0, 0.3311, 0], ["Sc", "4h", 0, 0.1661, 0.5], ["Ti", "2d", 0, 0.5, 0.5], ["As", "4i", 0.257, 0, 0.7463], ["As", "8j", 0.2442, 0.3372, 0.7446]], "relaxed_in": "r²SCAN", "before_relaxation": {"source": "a calculated one from the Alexandria database", "space_group": "C2/m", "cell": {"a": 6.651, "b": 11.511, "c": 6.651, "beta": 109.51}, "sites": [["Sc", "2a", 0, 0, 0], ["Sc", "4g", 0, 0.3305, 0], ["Sc", "4h", 0, 0.1659, 0.5], ["Ti", "2d", 0, 0.5, 0.5], ["As", "4i", 0.2573, 0, 0.7468], ["As", "8j", 0.244, 0.3371, 0.7443]]}}, "notes_on_the_results": {"notes": ["Through their 6 As, Sc1 and Sc2 each share edges with 10 Sc and 2 Ti, and corners with 4 Sc (Sc–As–Sc 177°) and 2 Ti. Through its 6 As, Sc3 shares edges with 9 Sc and 3 Ti, and corners with 6 Sc (Sc–As–Sc 177°). Through its 6 As, Ti shares edges with 12 Sc, and corners with 6 Sc.", "No lower state came from starting with parallel or opposed spins. The first, coarse run had moments, which died in the relaxation."]}, "run_times": {"relaxation_and_ground_state": ["The learned potential PET-MAD, first guess at the structure, which DFT may not use (12 atoms): 13 s on 4 vCPUs (AMD EPYC).", "r²SCAN single point, 7 runs (12 atoms): from 15 s (180 k-points, light settings) to 21 s (36 k-points, spin-polarised) on 4 vCPUs (AMD EPYC), summing to 2.1 min.", "r²SCAN single point, 9 runs: from 11 s (12 atoms, 135 k-points, spin-polarised, light settings) to 37 s (24 atoms, 90 k-points, spin-polarised, light settings) on 16 vCPUs (AMD EPYC), summing to 3.3 min.", "r²SCAN relaxation, 2 runs (12 atoms, 180 k-points, spin-polarised, 4 steps): 23 to 24 s each on 16 vCPUs (AMD EPYC).", "r²SCAN single point with band energies (12 atoms, 192 k-points, bands at 276 k-points): 26 s on 16 vCPUs (AMD EPYC).", "Together these used 81 vCPU-minutes."]}}